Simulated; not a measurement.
{"formula": "Sr4ZnFe3O12", "space_group": "Im-3m", "property": "Bader charges", "method": {"name": "r²SCAN+U (U = 2.5 eV on Fe), with Bader's analysis of the density", "program": "our DFT code", "known_error": "In our tests on over 100 crystals, our DFT code's and VASP's mean charges of an element differed by 0.01 e in the median, and by about 0.3 e at most, in perchlorates, where our DFT code's match a calculation with all the electrons."}, "notes": ["A Bader charge is not an oxidation state: in a salt it's usually smaller, and in an alloy it also counts how the atoms share the space.", "Our own script averages the atoms' charges, and gives any maximum of the density on a bond between two like atoms of a non-metal or metalloid to those atoms.", "Electrons between the atoms, as in an electride, count as an atom's unless the density has a maximum there.", "The remaining notes are on the crystal's structure and ground state.", "r²SCAN+U can choose the wrong magnetic order, or give one to a crystal that really has none."], "caution": "The crystal's structure or ground state is in some doubt; see the notes after the results.", "values": {"mean_charges_e": {"Sr": 1.64, "Zn": 1.46, "Fe": 1.97, "O": -1.16}, "mean_basin_volumes_Å3": {"Sr": 15.2, "Zn": 7.7, "Fe": 6.4, "O": 11.8}}, "structure": {"cell": {"a": 7.712}, "sites": [["Sr", "8c", 0.25, 0.25, 0.25], ["Zn", "2a", 0, 0, 0], ["Fe", "6b", 0, 0.5, 0.5], ["O", "12d", 0.25, 0, 0.5], ["O", "12e", 0.2631, 0, 0]], "relaxed_in": "r²SCAN+U (U = 2.5 eV on Fe)", "starting_structure": "a calculated one from the Alexandria database"}, "ground_state": {"method": "r²SCAN+U", "program": "our DFT code", "energy_above_hull_meV_per_atom": 31, "magnetic_order": "ferromagnetic"}, "notes_on_the_results": {"notes": ["The remaining notes are on the crystal's structure and ground state.", "The crystal comes out as a metal with its U, which suits insulators: a U favours moments, and an order of charges or orbitals that would open a gap can be missed."]}, "run_times": {"this_property": ["Our DFT code, r²SCAN+U single point with Bader charges (20 atoms, 8×8×8 k-mesh, spin-polarised): 21 s on 16 vCPUs (AMD EPYC)."]}}